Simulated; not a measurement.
{"formula": "Ca2Cu2Ga", "space_group": "Immm", "property": "phonon-limited electrical resistivity", "method": {"name": "Harmonic phonons and their coupling to the electrons by linear response in r²SCAN, without spin–orbit coupling, and then the Boltzmann equation, whose result our own script scales to the converged plasma energy", "program": "dft", "known_error": "In our tests it gave 0.35 to 1.6 times the measured resistivities of 37 compounds, and typically 0.85 times."}, "notes": ["The mesh of phonons stands for a supercell 12 Å wide. The electrons' smearing of 0.4 eV, with which the phonons were calculated, can hide a weak charge-density wave. For the sums over the Fermi surface, the phonons and their coupling were interpolated onto a much denser mesh.", "The resistivity that is given without an axis is the inverse of the conductivity's mean over directions, the mean free path is a mean too, and the plasma energy a root mean square.", "In our tests on 20 superconductors, λ in r²SCAN was typically 1.5 times the value inferred from experiment."], "values": {"resistivity_300K_microohm_cm": 19, "resistivity_by_axis_300K_microohm_cm": {"a": 11, "b": 21, "c": 50}, "resistivity_rise_300K_percent_per_K": 0.35, "resistivity_77K_microohm_cm": 3.5, "resistivity_of_8nm_wire_along_best_of_three_axes_300K_microohm_cm": 17, "current_weighted_mean_free_path_300K_nm": 8.9, "drude_lifetime_300K_fs": 13, "electronic_thermal_conductivity_by_wiedemann_franz_300K_W_per_m_K": 38, "plasma_energy_eV": 4.5, "plasma_energy_by_axis_eV": {"a": 5.9, "b": 4.3, "c": 2.7}, "root_mean_square_fermi_speed_1e6_m_per_s": 0.62, "states_of_both_spins_at_fermi_level_per_eV_per_atom": 0.4, "electron_phonon_coupling_lambda": 0.32, "transport_electron_phonon_coupling": 0.33, "phonon_energy_below_which_half_of_the_transport_coupling_lies_meV": 13, "phonon_energy_below_which_half_of_the_resistivity_at_77K_lies_meV": 12}, "structure": {"cell": {"a": 4.264, "b": 5.358, "c": 8.969}, "sites": [["Ca", "4i", 0, 0, 0.3058], ["Cu", "4g", 0, 0.2529, 0], ["Ga", "2b", 0, 0.5, 0.5]], "relaxed_in": "r²SCAN", "starting_structure": "a calculated one from the Materials Project"}, "ground_state": {"method": "r²SCAN", "program": "dft", "energy_above_hull_meV_per_atom": 0, "magnetic_order": "none"}, "notes_on_the_results": {"notes": ["In μΩ cm, the resistivity is 1207 times the transport coupling, λ_tr, over the square of the plasma energy in eV, times 0.97 for how fully 300 K excites the phonons, and times 1.01 for the rest: the current favours the states that scatter least, and the bands change within kT of the Fermi level. The rise with temperature and the value at 77 K are by Ziman's formula, which at 77 K lay 10 to 80% above the full Boltzmann equation in our tests.", "The wire is a square one along a, the best of three directions at right angles, whose walls scatter every electron diffusely. Wires in other directions may differ: in our two tests on cubic metals, they gave up to 7% more in NiAl, and about twice as much in ReO₃.", "The mean free path isn't scaled to the converged plasma energy, and its convergence with the mesh for the Fermi surface wasn't checked. With an eighth of the points on the mesh for the Fermi surface, the resistivity comes out 2% higher, and changes by up to 2% along single directions, and the wire's differs by under 1%. The full mesh's density of states is within 3% of the converged one. The phonons' own mesh wasn't refined. At q = (0, 0.5, 0.5) and q = (0.5, 0, 0.5) in the reciprocal axes of the cell that is given, where a distortion would double the primitive cell, the phonons are merely interpolated, so an instability there could be missed."]}, "run_times": {"this_property": ["r²SCAN single point, 2 runs (5 atoms): 5 s (96 k-points) and 16 s (864 k-points) on 4 vCPUs (AMD EPYC).", "r²SCAN relaxation (5 atoms, 432 k-points, 2 steps): 16 s on 4 vCPUs (AMD EPYC).", "r²SCAN DFPT electron–phonon coupling with its ground state, Boltzmann resistivity and Eliashberg equations (5 atoms, 432 k-points, 16-point q-mesh, 8,192-point fine k- and q-mesh): 57 min on 60 vCPUs (Intel Xeon).", "Together these used 57 vCPU-hours."]}}